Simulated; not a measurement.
{"formula": "AlN", "space_group": "P6_3mc", "property": "point defect", "of": {"defect": "interstitial Ni"}, "method": {"name": "HSE06 supercell at one k-point, with the atoms relaxed from where r²SCAN left them after a search in PBEsol, and corrected for its size, with r²SCAN's changes of energy in a larger supercell of 156 atoms", "program": "VASP 6.6.1, with our DFT code for the band gap and the permittivities, and pydefect 0.10.1 for the correction", "known_error": "Twelve levels of V to Ni in five semiconductors, none an oxide or halide, lay 0.2 eV too near the valence band on average and up to 0.75; those tests had no larger supercell and no relaxation in the hybrid. This method failed a later check on impurities of many sorts, though it would have passed without the cases in Ge. It missed 11 of 52 measured levels, and we allowed at most a fifth. With each missed one put at a band edge, it was off by 17% of the gap on average, and a guess of mid-gap by 24%. That leaves out 54 more, which it hadn't settled or hadn't been run for. Of the 33 in hosts other than Ge it missed 2, and was off by 9%, against that guess's 24%."}, "notes": ["Charges from +4 to −2 were calculated, in a supercell of 64 atoms whose images lie 9.6 Å apart. There, at one mean-value k-point, away from Γ, VASP relaxed 29 defect structures with PBEsol, and then, with r²SCAN, the best at each charge that the defect held. A relaxation stops, often at its first step in the second functional, once it is predicted to gain under 4 meV more in the first or 8 meV in the second, and that gain is counted. One that runs out of steps may have up to 50 meV left. The size correction (after Kumagai and Oba) uses a static permittivity of 7.7 to 9.1 by axis.", "Where Ni has a partly filled d or f shell, its levels are less sure, since its starting structures and spins come from semilocal functionals, and a hybrid too can misplace such a shell.", "Only its likeliest places were calculated, so a lower one may have been missed. Only the nearest neighbours are listed, so longer bonds may be left out.", "The remaining notes are on the crystal's structure and ground state.", "The gap in r²SCAN is typically 20 to 30% too narrow, by our tests."], "caution": "Some of these results are doubtful; see the notes after them.", "structure": {"cell": {"a": 3.107, "c": 4.979}, "sites": [["Al", "2b", "1/3", "2/3", 0], ["N", "2b", "1/3", "2/3", 0.3816]], "relaxed_in": "r²SCAN", "starting_structure": "a measured one from the Crystallography Open Database"}, "values": {"host_band_gap_eV": 5.6, "stable_charges": [2, 1, 0], "transition_levels": [{"charges": "+2/+1", "above_valence_band_eV": 1.89, "below_conduction_band_eV": 3.71}, {"charges": "+1/0", "above_valence_band_eV": 3.0, "below_conduction_band_eV": 2.6}], "capture_of_a_carrier": {"charge_before": 0, "captures": "hole", "zero_phonon_line_eV": 3.0, "relaxation_energy_eV": 0.95, "mean_phonon_energy_meV": 78, "huang_rhys_factor": 12.2, "classical_barrier_to_nonradiative_capture_eV": 1.1, "emission_peak_if_radiative_eV": 2.05, "emission_width_at_300_K_eV": 0.68}}, "ground_state": {"method": "r²SCAN", "program": "our DFT code", "energy_above_hull_meV_per_atom": 0, "magnetic_order": "none"}, "notes_on_the_results": {"notes": ["VASP then relaxed the perfect cell and seven of the defect's structures in HSE06, on the same lattice. The perfect cell's atoms hardly moved. The valence-band top is the perfect cell's highest level, moved by r²SCAN's step from its k-point to the true top, and the gap of 5.6 eV is HSE06's by our DFT code.", "With r²SCAN, VASP also relaxed the states that are stable or nearly so in a larger supercell, of 156 atoms whose images lie 12.3 Å apart, and corrected them likewise. That changed their energies by −0.09 eV at +2, −0.06 eV at +1, −0.03 eV at 0 and −0.07 eV at −1. HSE06 wasn't run in that cell, and its energies at those charges are given the same changes.", "As the Fermi level rises through the gap, the defect's charge goes from +2 to +1, then 0. (+2/+1) lies 1.89 eV above the valence-band top and 3.71 eV below the conduction-band bottom. (+1/0) lies 3.00 eV above the valence-band top and 2.60 eV below the conduction-band bottom. No negative state was found to be stable in the gap (though the crossing (0/−1) lies only 0.05 eV inside the conduction band).", "Counting from the valence-band top, the study from r²SCAN's energies, in the same gap, has (+2/+1) at 2.05 eV; (+1/0) at 2.72 eV; (0/−1) at 5.58 eV.", "At a charge of +2, with two unpaired electrons and 77% of the atoms' spin on one Ni, it has 6 N at 2.04 to 2.23 Å and 3 Al at 2.22 Å. At a charge of +1, with one unpaired electron and 87% of the atoms' spin on one Ni, it has 3 N at 1.99 Å and 6 Al at 2.27 to 2.40 Å. At a charge of 0, it has 3 N at 1.94 Å and 3 Al at 2.16 Å.", "The defect's own relaxation in HSE06 gained 0.03 eV at +4, 0.02 eV at +3, 0.01 eV at +2, 0.05 eV at +1, 0.01 eV at 0, 0.01 eV at −1 and 0.01 eV at −2.", "At a charge of 0 the defect can capture a hole from the valence-band top, which frees 3.00 eV. The atoms then move, by 3.1 amu^½ Å in mass-weighted distance, and give 0.95 eV to phonons, so the emission peaks at 2.05 eV. Of that relaxation, 0.27 eV is the correction for the cell's size, mostly for the ions' polarisation beyond it. The motion and its forces are only those within the cell. By the forces that set off that motion, the phonons' mean energy is 78 meV, and so the Huang–Rhys factor is 12. That makes the band 0.64 eV wide at half its height in the cold, and 0.68 eV at 300 K. The two states' parabolas cross 1.1 eV up, which is the classical barrier to capture without light. Any error in HSE06's gap passes into these energies. Stiff modes rule the phonons' mean energy, so the Huang–Rhys factor is a lower bound. This isn't the light of a transition within Ni's own d or f shells, which wasn't calculated. In our one test, HSE06 put the emission of C in GaN 0.6 eV too low.", "HSE06 often makes so wide a gap too narrow, by a few tenths of an eV or, in the widest, by over 2 eV, so levels may lie further from one edge or both than is given, and one just inside the true gap may be missed.", "The functionals r²SCAN, HSE06 and DD-RSH-CAM agree that this defect can turn positive (a donor level), but not on whether it can also turn negative (an acceptor level): in r²SCAN and DD-RSH-CAM it is stable at a charge of +2, +1, 0 and −1; in HSE06 at +2, +1 and 0. A level counts here however deep it is, and needn't dope the crystal. Of the levels that can be compared, (+1/0) differs most: r²SCAN, HSE06 and DD-RSH-CAM put it 49%, 54% and 78% of the way up their gaps, and differ by 29% of the gap. These results aren't independent: each hybrid starts from r²SCAN's structures and spins and tries no other charge, and r²SCAN takes HSE06's band edges.", "Across a series of dopants between the atoms in this crystal, r²SCAN, HSE06 and DD-RSH-CAM mostly agree on the trend of the levels that all three give as values. Among 12 dopants, 110 pairs of those levels have the same charges and lie at least 5% of the gap apart in some functional, and all three put 99 of these pairs in the same order. That leaves out any level that one of them doesn't settle, on which they may agree less. On whether a dopant can turn positive, negative, both or neither anywhere in the gap, they agree for 7 of the 10 whose stable charges all three give.", "The remaining notes are on the crystal's structure and ground state.", "Only estimates put some other structures of this formula higher, so one may still be lower. They rest partly on a stored DFT result in our DFT code's r²SCAN, and partly on structures that a learned potential relaxed, and DFT didn't."]}, "run_times": {"this_property": ["Our DFT code, r²SCAN single point (4 atoms, 320 k-points): 4 s on 4 vCPUs (AMD EPYC).", "Our DFT code, HSE06 single point (4 atoms, 144 k-points): 3 s on 16 vCPUs (AMD EPYC).", "Our DFT code, r²SCAN single point with band energies (4 atoms, 600 k-points, bands at 4 k-points): 4 s on 4 vCPUs (AMD EPYC).", "Our DFT code, r²SCAN DFPT Γ-point phonons, permittivity and Born charges with their ground state (4 atoms, 320 k-points, further k-points of its own for the field's response): 8 s on 4 vCPUs (Intel Xeon).", "pydefect, finite-size charge corrections, 44 runs: 2 to 3 s each on 4 vCPUs (AMD EPYC), summing to 1.8 min.", "Its runs, timed or not, include those on the perfect crystal, and the semilocal search for the defect's structures."]}}